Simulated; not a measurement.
{"material": "amorphous Si₆₃Ca₃₇ oxynitride with 48% N", "nominal_atomic_percent": {"Ca": 15.99, "N": 27.26, "O": 29.53, "Si": 27.22}, "how_its_cells_were_made": "The learned potential PET-MAD-S 1.6 cooled 6 melts of about 100 atoms (starting temperature 4000 to 4300 K) at 88 to 94 K/ps, with its pressure corrected to DFT's, to 45% of their starting temperature, and then to 300 K in a few ps. VASP, in r²SCAN+rVV10 without spin, then relaxed each glass's atoms and volume at 0 K. Springs kept the hot anions from pairing. So fast a quench leaves more disorder than a real glass has, and the composition may really crystallise or unmix.", "cell": "Number 6 of 6. One cell's values scatter about the glass's.", "atoms_in_the_cell": {"Ca": 16, "N": 28, "O": 30, "Si": 28}, "structure": {"method": "A learned potential's quench, last relaxed in r²SCAN+rVV10 by our DFT code.", "cubic_cell_side_angstrom": 11.005, "positions_angstrom": {"Ca": [[5.37, 10.45, 0.56], [7.44, 5.34, 1.8], [10.13, 8.05, 7.04], [4.95, 2.78, 2.22], [4.03, 0.93, 5.35], [0.78, 4.01, 0.53], [9.6, 8.0, 10.78], [4.83, 5.03, 9.72], [8.25, 6.39, 5.07], [8.64, 4.99, 8.36], [5.5, 3.77, 5.35], [0.16, 4.2, 6.41], [9.97, 0.59, 4.75], [4.58, 7.3, 4.09], [2.09, 0.02, 1.33], [1.44, 9.17, 4.77]], "N": [[2.7, 10.39, 6.26], [8.59, 1.2, 0.6], [4.36, 2.78, 9.44], [1.25, 4.01, 2.98], [10.0, 3.25, 4.61], [7.24, 10.86, 5.21], [7.81, 8.34, 6.55], [8.22, 0.7, 7.78], [2.95, 6.77, 1.37], [1.75, 2.17, 10.39], [6.89, 8.26, 3.98], [5.8, 7.11, 8.27], [3.96, 1.24, 0.88], [8.2, 1.69, 3.31], [9.71, 3.63, 1.8], [3.98, 4.93, 3.24], [3.65, 9.03, 8.42], [5.56, 1.44, 7.1], [2.32, 9.02, 10.96], [6.42, 0.89, 9.85], [6.5, 9.43, 8.71], [3.01, 7.62, 6.01], [0.17, 8.15, 2.06], [4.96, 8.2, 10.77], [10.35, 1.31, 9.55], [1.44, 10.7, 8.82], [7.01, 3.09, 1.05], [8.78, 10.04, 10.0]], "O": [[5.85, 6.1, 5.57], [0.47, 10.71, 3.23], [10.07, 5.74, 3.34], [6.45, 4.64, 7.66], [7.59, 2.46, 5.77], [10.73, 10.49, 0.77], [0.24, 5.85, 10.08], [3.32, 2.85, 4.62], [0.08, 10.41, 6.32], [6.78, 10.39, 2.43], [7.41, 4.31, 3.98], [1.54, 5.79, 7.69], [2.8, 9.09, 2.82], [9.75, 3.12, 7.61], [5.34, 5.51, 0.96], [5.14, 9.23, 5.89], [1.55, 6.93, 3.61], [9.69, 5.87, 6.67], [2.9, 6.54, 9.8], [8.1, 2.88, 9.48], [1.22, 1.65, 7.47], [9.11, 9.75, 2.91], [3.29, 4.02, 0.62], [8.51, 7.28, 8.94], [1.0, 8.08, 8.78], [7.98, 7.84, 1.5], [2.17, 5.03, 5.39], [4.03, 5.34, 7.25], [5.55, 1.36, 3.77], [10.39, 7.95, 4.74]], "Si": [[8.51, 2.44, 1.76], [3.38, 7.71, 11.0], [5.59, 5.9, 7.14], [8.35, 3.05, 4.43], [1.37, 6.5, 9.17], [7.36, 2.08, 10.75], [5.12, 8.48, 9.13], [1.01, 1.34, 9.16], [3.66, 9.04, 6.69], [9.67, 0.24, 10.73], [7.31, 8.01, 8.11], [7.67, 8.91, 2.65], [9.17, 1.98, 8.51], [10.59, 9.77, 2.27], [1.95, 7.83, 2.25], [10.6, 4.04, 3.21], [2.6, 4.18, 3.98], [7.54, 10.68, 9.08], [6.8, 9.14, 5.46], [6.93, 0.56, 3.62], [5.37, 1.72, 8.72], [10.92, 7.1, 3.49], [3.38, 2.39, 10.8], [2.13, 9.27, 9.31], [7.12, 1.05, 6.51], [1.37, 11.0, 7.12], [2.71, 6.06, 6.54], [3.86, 5.32, 1.61]]}}, "density": {"method": "The volume that VASP's r²SCAN+rVV10 gave after the learned potential's quench.", "known_error": "It was 4% from the measured density (root mean square) in 45 oxide glasses and dense films.", "g_per_cm3": 2.87}, "thermal_conductivity": {"method": "Calculated by the harmonic theory of Allen and Feldman, in r²SCAN+rVV10 without spin, by our plane-wave PAW DFT code. That relaxed the cell's atoms again at its volume, to 0.003 eV/Å, and found its force constants by perturbation theory, at 500 eV and Γ. They were interpolated to 4×4×4 wavevectors, with the long-ranged forces of the Born charges. A mode's diffusivity sums its couplings to the others by the heat flux, and we gave that sum's delta function a Gaussian's standard deviation of 1.4 meV, which is four spacings of the lower half of the modes. The modes have Bose–Einstein statistics, and the structure is frozen at every temperature. Anharmonicity, the long free paths of sound waves, any electrons' heat and a film's interfaces are left out.", "known_error": "It usually reads low, and it failed its check on films. For about 55 bulk oxide glasses at room temperature, it gave a median 0.8 of the measured value, and 0.65 to 1.1 for eight in ten. About a quarter of those were measured as diffusivities, which we multiplied by our own heat capacities. For 19 oxide and nitride films the median was 0.8 too, but that range was 0.5 to 1.6, and it predicted the changes between one laboratory's films no better than assuming none. In–Zn and In–Ga–Zn oxides read 0.45 to 0.75, and no oxide of Hf or Zr could be checked. Other temperatures are nearly unchecked, and the cold values can be much lower still, as Si₃N₄'s was at 100 K.", "at_300_k_w_per_m_k": 0.917, "along_x_y_and_z_at_300_k_w_per_m_k": [0.861, 0.897, 0.993], "by_temperature_w_per_m_k": {"100 K": 0.446, "150 K": 0.634, "200 K": 0.762, "250 K": 0.851, "300 K": 0.917, "400 K": 1.0, "500 K": 1.06, "600 K": 1.09}}, "dielectric_response": {"method": "Perturbation theory in r²SCAN+rVV10 by our DFT code, on a shifted 2×2×2 mesh, with the ions' part from the harmonic modes at Γ. One soft mode can dominate that part in a cell.", "known_error": "These weren't themselves checked against measurements. In 356 oxide cells both constants were a median 2% above those of a method in VASP, whose static constant erred by about 25% against measured oxides. That one was 1.6 to 1.8 times too high for five of nine films with much La or Zr, and only 0.4 to 0.6 of the four highest measured constants, those of Nb₂O₅, SrTa₂O₆, LaLuO₃ and a bismuth borate.", "electronic_dielectric_constant": 3.3, "static_dielectric_constant": 9.3, "mean_born_charges_e": {"Ca": 2.38, "N": -2.28, "O": -1.95, "Si": 3.02}}, "run_times": ["r²SCAN+rVV10 relaxation, perturbation theory with a field and Allen–Feldman sums in our DFT code (102 atoms): 396 s on 16 vCPUs (AMD EPYC)."]}